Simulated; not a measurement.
{"material": "amorphous Ta₀.₆Si₀.₄O₂.₃ on Si₃Ge", "family": "amorphous insulators on silicon, germanium and other cubic channels", "design": {"channel": "Si3Ge", "host": "Ta", "guest": "Si", "share": 0.4, "nitrogen": 0}, "what": "one periodic stack of amorphous Ta₀.₆Si₀.₄O₂.₃ and Si₃Ge(001), with two interfaces", "formula": "Ta22Ge24O101Si79", "method": "A stack is periodic, with two abrupt interfaces on Si₃Ge(001), and has no native oxide, interlayer, hydrogen or fixed charge. The insulator has just enough extra anions to take the electrons of the faces' cut bonds. The channel is an unstrained, ordered cell of eight atoms, and not a random alloy. The insulator was melted and quenched between the faces by the learned potential PET-MAD, with every mass set to 25 u, under restraints that keep the channel whole, its back bonds free of anions, the anions apart and the film unpolarised. Then r²SCAN relaxed it for up to about eight steps at one k-point, with the channel's inner planes held, and lined up the two sides by the potentials at their atoms. The insulator's edges are medians over 6 cells of the glass alone, which PET-MAD quenched and r²SCAN relaxed. They are from PBE0 with 1/ε∞ of exact exchange, in one snapshot of PET-MAD's zero-point and 300 K vibrations. The channel's edges are HSE06's at r²SCAN's lattice, with the valence edge raised as spin–orbit coupling raises r²SCAN's. The code is our DFT code, but for the channel's lattice and spin–orbit shift and the glass's ε∞, which are VASP's.", "check_against_measurements": {"summary": "This method failed its check, against internal photoemission from one group on 12 channels and photoemission from seven groups on silicon. Between channels, a change in the insulator's conduction edge over the channel's valence edge was 0.68 eV off (root mean square), where 0.5 was allowed and predicting no change gives 0.70. A change of insulator was 0.69 eV off for electrons, against 0.64, and 0.87 for holes, against 0.92. Without silica, both were about twice as far off as predicting no change. Against internal photoemission, the conduction edges of insulators other than silica lay 0.5 eV too low on silicon, on average, and 0.5 eV too high on germanium. Barriers for holes were 0.7 eV too high on average, and Al₂O₃'s and HfO₂'s on silicon 0.9 to 2.3 eV too high. Nine of the alloy channels weren't compared, SiGe among them. The channel's gap, which the barrier for electrons subtracts, is unchecked, as are the density, the permittivity and the bonds.", "properties": {}}, "caveats": ["The potential feels no long-range field, and it sets where the ions near the interface end up, and so the interface's dipole. Melting eight pairs again in r²SCAN moved their mean barriers by up to 0.7 eV, and the standard errors leave that out.", "A stack has a gap if r²SCAN gives it over 0.3 eV at its one k-point. The others are averaged in, and the mean is unsound if they are the majority.", "By our own rule, a cell is partly crystallised if its cations' strongest Bragg peak is over half a perfect crystal's. Glassy ones have 0.15 to 0.4 of it, and some lie between.", "The hybrid's gaps of these glasses can miss those of real films by about 2 eV either way. Silica's is 9.9 eV against a measured 8.9 (Afanas'ev and Stesmans, 2000)."], "against_photoemission": "This very pair wasn't compared. In the check's Ta₂O₅ on Si, the barrier for holes is 0.53 eV above one group's measured value. This design may miss by another amount.", "this_stack": {"electron_barrier_ev": 1.394, "hole_barrier_ev": 4.071, "r2scan_gap_at_one_k_point_ev": 1.06}, "mean_of_all_stacks": {"electron_barrier_ev": 1.189, "hole_barrier_ev": 4.275, "percent_with_a_gap": 100.0}, "partly_crystallised": false, "strongest_bragg_peak_of_the_cations": 0.242, "mean_atom_of_the_channel_faces": {"bonds_to_insulator_anions": 2.0, "bonds_to_insulator_cations": 0.0, "bonds_along_the_face": 0.0, "share_with_under_four_bonds": 0.0}, "largest_force_left_ev_angstrom": 0.129, "quench_ps": 13.8, "structure_from_learned_potential": {"lattice_angstrom": [[10.99, 0.0, 0.0], [0.0, 10.99, 0.0], [0.0, 0.0, 33.104]], "sites_fractional": [["Si", 0.0139, 0.0209, 0.4143], ["Si", 0.2193, 0.2221, 0.4153], ["Si", 0.9855, 0.4913, 0.4141], ["Si", 0.2655, 0.7641, 0.4142], ["Si", 0.4597, 0.9757, 0.4166], ["Si", 0.7828, 0.2871, 0.4144], ["Si", 0.5259, 0.5373, 0.4158], ["Si", 0.7349, 0.734, 0.414], ["Ge", 0.1234, 0.3737, 0.3745], ["Si", 0.3697, 0.1252, 0.3749], ["Ge", 0.1193, 0.8723, 0.3749], ["Si", 0.3806, 0.6315, 0.3732], ["Ge", 0.6222, 0.3788, 0.3766], ["Si", 0.8769, 0.1336, 0.3742], ["Ge", 0.618, 0.8782, 0.3767], ["Si", 0.8767, 0.6296, 0.3731], ["Si", 0.0003, 0.251, 0.3312], ["Ge", 0.2482, 0.9993, 0.3319], ["Si", 0.9992, 0.7503, 0.3318], ["Ge", 0.2535, 0.501, 0.333], ["Si", 0.4986, 0.2497, 0.3342], ["Ge", 0.7493, 0.0032, 0.3339], ["Si", 0.5017, 0.7533, 0.3313], ["Ge", 0.75, 0.5009, 0.3319], ["Si", 0.1236, 0.1264, 0.2905], ["Si", 0.3764, 0.3736, 0.2905], ["Si", 0.1236, 0.6264, 0.2905], ["Si", 0.3764, 0.8736, 0.2905], ["Si", 0.6236, 0.1264, 0.2905], ["Si", 0.8764, 0.3736, 0.2905], ["Si", 0.6236, 0.6264, 0.2905], ["Si", 0.8764, 0.8736, 0.2905], ["Si", 0.9986, 0.0014, 0.2499], ["Si", 0.2514, 0.2486, 0.2499], ["Si", 0.9986, 0.5014, 0.2499], ["Si", 0.2514, 0.7486, 0.2499], ["Si", 0.4986, 0.0014, 0.2499], ["Si", 0.7514, 0.2486, 0.2499], ["Si", 0.4986, 0.5014, 0.2499], ["Si", 0.7514, 0.7486, 0.2499], ["Ge", 0.1236, 0.3736, 0.2084], ["Si", 0.3764, 0.1264, 0.2084], ["Ge", 0.1236, 0.8736, 0.2084], ["Si", 0.3764, 0.6264, 0.2084], ["Ge", 0.6236, 0.3736, 0.2084], ["Si", 0.8764, 0.1264, 0.2084], ["Ge", 0.6236, 0.8736, 0.2084], ["Si", 0.8764, 0.6264, 0.2084], ["Si", 0.9986, 0.2486, 0.166], ["Ge", 0.2514, 0.0014, 0.166], ["Si", 0.9986, 0.7486, 0.166], ["Ge", 0.2514, 0.5014, 0.166], ["Si", 0.4986, 0.2486, 0.166], ["Ge", 0.7514, 0.0014, 0.166], ["Si", 0.4986, 0.7486, 0.166], ["Ge", 0.7514, 0.5014, 0.166], ["Si", 0.1236, 0.1264, 0.1245], ["Si", 0.3764, 0.3736, 0.1245], ["Si", 0.1236, 0.6264, 0.1245], ["Si", 0.3764, 0.8736, 0.1245], ["Si", 0.6236, 0.1264, 0.1245], ["Si", 0.8764, 0.3736, 0.1245], ["Si", 0.6236, 0.6264, 0.1245], ["Si", 0.8764, 0.8736, 0.1245], ["Si", 0.0025, 0.0014, 0.0833], ["Si", 0.2512, 0.2517, 0.0809], ["Si", 0.9993, 0.5051, 0.0828], ["Si", 0.2473, 0.7512, 0.0835], ["Si", 0.4953, 0.005, 0.0839], ["Si", 0.7572, 0.2418, 0.087], ["Si", 0.4994, 0.4999, 0.084], ["Si", 0.7456, 0.7513, 0.0854], ["Ge", 0.1168, 0.3743, 0.0391], ["Si", 0.3852, 0.1327, 0.0388], ["Ge", 0.111, 0.8653, 0.0399], ["Si", 0.3846, 0.6387, 0.0443], ["Ge", 0.6165, 0.3484, 0.0484], ["Si", 0.8878, 0.1361, 0.0431], ["Ge", 0.6124, 0.8674, 0.0445], ["Si", 0.8734, 0.639, 0.0438], ["Si", 0.9589, 0.289, 0.9955], ["Ge", 0.2556, 0.9912, 0.0046], ["Si", 0.9524, 0.7793, 0.995], ["Ge", 0.2645, 0.5066, 0.0054], ["Si", 0.5537, 0.2027, 0.9956], ["Ge", 0.7569, 0.9942, 0.0119], ["Si", 0.4685, 0.7846, 0.9967], ["Ge", 0.7481, 0.486, 0.0156], ["O", 0.3651, 0.8843, 0.9853], ["O", 0.6317, 0.4691, 0.7518], ["Si", 0.8955, 0.9177, 0.5688], ["Si", 0.1463, 0.7536, 0.8532], ["O", 0.8947, 0.4612, 0.8208], ["Ta", 0.7661, 0.182, 0.7517], ["Ta", 0.6536, 0.7952, 0.7218], ["O", 0.058, 0.2457, 0.5988], ["O", 0.1665, 0.701, 0.8982], ["O", 0.3788, 0.1545, 0.7432], ["Ta", 0.3411, 0.9245, 0.5826], ["Ta", 0.6066, 0.5667, 0.7998], ["O", 0.4977, 0.2705, 0.6826], ["Si", 0.8303, 0.9181, 0.4765], ["O", 0.5669, 0.1273, 0.621], ["O", 0.0861, 0.6019, 0.6769], ["Si", 0.815, 0.915, 0.7695], ["O", 0.0272, 0.8546, 0.5716], ["O", 0.855, 0.3925, 0.9889], ["O", 0.025, 0.1008, 0.6514], ["O", 0.7372, 0.6314, 0.7105], ["O", 0.4618, 0.5051, 0.4585], ["O", 0.0074, 0.7318, 0.8397], ["O", 0.4838, 0.0868, 0.8424], ["O", 0.8738, 0.305, 0.7601], ["O", 0.636, 0.6308, 0.4277], ["Ta", 0.0516, 0.3311, 0.8981], ["O", 0.4981, 0.2706, 0.464], ["O", 0.1005, 0.245, 0.7623], ["O", 0.8748, 0.333, 0.892], ["Ta", 0.5272, 0.4518, 0.9461], ["Ta", 0.4854, 0.2194, 0.5793], ["O", 0.3818, 0.4342, 0.9783], ["O", 0.322, 0.2289, 0.6024], ["O", 0.6043, 0.1772, 0.5355], ["O", 0.8699, 0.0443, 0.7551], ["O", 0.417, 0.8491, 0.8873], ["Si", 0.1868, 0.1251, 0.921], ["Ta", 0.0115, 0.3985, 0.7861], ["O", 0.4487, 0.5616, 0.9097], ["O", 0.7372, 0.2442, 0.4583], ["O", 0.501, 0.6655, 0.8376], ["O", 0.7964, 0.79, 0.4545], ["O", 0.5491, 0.7119, 0.762], ["O", 0.2423, 0.6923, 0.822], ["O", 0.6508, 0.0953, 0.9855], ["Ta", 0.9529, 0.0222, 0.8545], ["O", 0.2503, 0.2187, 0.6808], ["O", 0.0488, 0.0243, 0.804], ["O", 0.2588, 0.2794, 0.4585], ["O", 0.6779, 0.7651, 0.8856], ["O", 0.2145, 0.7035, 0.4554], ["Ta", 0.3743, 0.3789, 0.4859], ["O", 0.9658, 0.528, 0.7453], ["O", 0.6153, 0.2015, 0.7803], ["O", 0.6462, 0.6887, 0.628], ["O", 0.9558, 0.9672, 0.4558], ["Si", 0.6514, 0.5076, 0.7049], ["Ta", 0.6531, 0.2587, 0.6489], ["O", 0.1733, 0.0595, 0.964], ["O", 0.9076, 0.0596, 0.5804], ["O", 0.5398, 0.277, 0.9536], ["O", 0.8409, 0.8946, 0.8165], ["O", 0.0396, 0.5431, 0.4563], ["O", 0.8375, 0.7941, 0.7425], ["O", 0.6687, 0.9312, 0.7578], ["Ta", 0.61, 0.1484, 0.4811], ["O", 0.2455, 0.4984, 0.4966], ["O", 0.4144, 0.3373, 0.5377], ["O", 0.7232, 0.0142, 0.4719], ["O", 0.6455, 0.4337, 0.832], ["O", 0.0571, 0.7773, 0.7304], ["Ta", 0.9489, 0.6587, 0.7093], ["Ta", 0.8379, 0.7532, 0.8583], ["O", 0.7202, 0.8648, 0.674], ["O", 0.7118, 0.4078, 0.6767], ["O", 0.2339, 0.0067, 0.6168], ["Ta", 0.4523, 0.1795, 0.7963], ["O", 0.0673, 0.4921, 0.917], ["O", 0.5268, 0.7467, 0.9539], ["O", 0.576, 0.3468, 0.6047], ["O", 0.1844, 0.8977, 0.8546], ["O", 0.6266, 0.5361, 0.9824], ["O", 0.2479, 0.8253, 0.5484], ["Si", 0.1226, 0.7504, 0.5603], ["O", 0.8146, 0.2256, 0.6272], ["O", 0.6614, 0.4503, 0.9088], ["O", 0.2001, 0.8075, 0.6677], ["O", 0.072, 0.3318, 0.8418], ["O", 0.4086, 0.5438, 0.7825], ["O", 0.3612, 0.87, 0.4277], ["O", 0.1774, 0.4652, 0.784], ["Ta", 0.483, 0.6888, 0.6502], ["O", 0.4991, 0.8018, 0.6909], ["O", 0.1201, 0.1173, 0.4273], ["Si", 0.3726, 0.259, 0.7059], ["O", 0.1836, 0.978, 0.7274], ["O", 0.3795, 0.3286, 0.8064], ["Si", 0.9407, 0.1592, 0.6151], ["O", 0.8002, 0.8505, 0.5981], ["Si", 0.7658, 0.7743, 0.6376], ["O", 0.0637, 0.1109, 0.8911], ["O", 0.3048, 0.0675, 0.8997], ["Ta", 0.3774, 0.7257, 0.7879], ["O", 0.5264, 0.5561, 0.6847], ["Si", 0.1852, 0.8343, 0.7155], ["Ta", 0.1836, 0.1682, 0.6308], ["O", 0.8934, 0.8922, 0.8888], ["Ta", 0.1596, 0.0923, 0.7702], ["O", 0.8431, 0.1294, 0.8443], ["Si", 0.3165, 0.431, 0.7752], ["O", 0.994, 0.7061, 0.9545], ["O", 0.0022, 0.2494, 0.952], ["O", 0.1424, 0.6732, 0.6012], ["O", 0.8561, 0.8873, 0.9842], ["O", 0.0889, 0.6658, 0.5224], ["Ta", 0.7857, 0.4556, 0.8689], ["O", 0.8543, 0.6035, 0.8874], ["O", 0.2922, 0.7636, 0.7404], ["O", 0.3231, 0.6184, 0.6464], ["O", 0.4205, 0.0461, 0.5574], ["O", 0.283, 0.0944, 0.81], ["O", 0.2028, 0.6117, 0.9702], ["O", 0.8844, 0.7062, 0.6564], ["Si", 0.1492, 0.6004, 0.4832], ["Ta", 0.3481, 0.9729, 0.8551], ["O", 0.2075, 0.2708, 0.9171], ["O", 0.3357, 0.3825, 0.7297], ["O", 0.4017, 0.8825, 0.8061], ["Ta", 0.5189, 0.7169, 0.8957], ["O", 0.8825, 0.391, 0.4256], ["O", 0.8502, 0.8952, 0.5235], ["O", 0.4413, 0.8161, 0.6089], ["O", 0.4944, 0.0324, 0.4599], ["Si", 0.1842, 0.6699, 0.6478], ["O", 0.7426, 0.6591, 0.8152], ["O", 0.7172, 0.1731, 0.7002], ["Si", 0.1052, 0.6257, 0.9347]]}, "structure_after_r2scan": {"lattice_angstrom": [[10.99, 0.0, 0.0], [0.0, 10.99, 0.0], [0.0, 0.0, 33.104]], "sites_fractional": [["Si", 0.0147, 0.0232, 0.4132], ["Si", 0.2213, 0.221, 0.4146], ["Si", 0.9837, 0.488, 0.4141], ["Si", 0.2694, 0.7642, 0.4134], ["Si", 0.4637, 0.9743, 0.4142], ["Si", 0.7844, 0.2832, 0.4129], ["Si", 0.5265, 0.535, 0.4151], ["Si", 0.7346, 0.7312, 0.4136], ["Ge", 0.1243, 0.3739, 0.3749], ["Si", 0.3709, 0.1247, 0.3745], ["Ge", 0.1189, 0.8705, 0.3754], ["Si", 0.3822, 0.6304, 0.373], ["Ge", 0.6221, 0.376, 0.3769], ["Si", 0.8797, 0.1341, 0.3727], ["Ge", 0.6209, 0.8756, 0.3759], ["Si", 0.8773, 0.628, 0.3734], ["Si", 0.0024, 0.2526, 0.3305], ["Ge", 0.2477, 0.9985, 0.3318], ["Si", 0.9986, 0.7492, 0.3316], ["Ge", 0.2537, 0.5015, 0.3327], ["Si", 0.4987, 0.2494, 0.3334], ["Ge", 0.7507, 0.003, 0.333], ["Si", 0.5018, 0.7525, 0.3308], ["Ge", 0.7498, 0.5004, 0.332], ["Si", 0.1236, 0.1264, 0.2905], ["Si", 0.3764, 0.3736, 0.2905], ["Si", 0.1236, 0.6264, 0.2905], ["Si", 0.3764, 0.8736, 0.2905], ["Si", 0.6236, 0.1264, 0.2905], ["Si", 0.8764, 0.3736, 0.2905], ["Si", 0.6236, 0.6264, 0.2905], ["Si", 0.8764, 0.8736, 0.2905], ["Si", 0.9986, 0.0014, 0.2499], ["Si", 0.2514, 0.2486, 0.2499], ["Si", 0.9986, 0.5014, 0.2499], ["Si", 0.2514, 0.7486, 0.2499], ["Si", 0.4986, 0.0014, 0.2499], ["Si", 0.7514, 0.2486, 0.2499], ["Si", 0.4986, 0.5014, 0.2499], ["Si", 0.7514, 0.7486, 0.2499], ["Ge", 0.1236, 0.3736, 0.2084], ["Si", 0.3764, 0.1264, 0.2084], ["Ge", 0.1236, 0.8736, 0.2084], ["Si", 0.3764, 0.6264, 0.2084], ["Ge", 0.6236, 0.3736, 0.2084], ["Si", 0.8764, 0.1264, 0.2084], ["Ge", 0.6236, 0.8736, 0.2084], ["Si", 0.8764, 0.6264, 0.2084], ["Si", 0.9986, 0.2486, 0.166], ["Ge", 0.2514, 0.0014, 0.166], ["Si", 0.9986, 0.7486, 0.166], ["Ge", 0.2514, 0.5014, 0.166], ["Si", 0.4986, 0.2486, 0.166], ["Ge", 0.7514, 0.0014, 0.166], ["Si", 0.4986, 0.7486, 0.166], ["Ge", 0.7514, 0.5014, 0.166], ["Si", 0.1236, 0.1264, 0.1245], ["Si", 0.3764, 0.3736, 0.1245], ["Si", 0.1236, 0.6264, 0.1245], ["Si", 0.3764, 0.8736, 0.1245], ["Si", 0.6236, 0.1264, 0.1245], ["Si", 0.8764, 0.3736, 0.1245], ["Si", 0.6236, 0.6264, 0.1245], ["Si", 0.8764, 0.8736, 0.1245], ["Si", 0.0035, 0.9995, 0.0831], ["Si", 0.2534, 0.2487, 0.0817], ["Si", 0.0027, 0.5023, 0.082], ["Si", 0.2479, 0.7495, 0.0834], ["Si", 0.4985, 0.9999, 0.0844], ["Si", 0.757, 0.2418, 0.0863], ["Si", 0.502, 0.498, 0.084], ["Si", 0.7483, 0.7475, 0.0848], ["Ge", 0.124, 0.37, 0.0383], ["Si", 0.3843, 0.1248, 0.0402], ["Ge", 0.1099, 0.861, 0.039], ["Si", 0.3875, 0.6368, 0.0442], ["Ge", 0.6168, 0.3481, 0.0463], ["Si", 0.8886, 0.134, 0.0424], ["Ge", 0.6149, 0.8642, 0.0435], ["Si", 0.8744, 0.6341, 0.042], ["Si", 0.9671, 0.2832, 0.9955], ["Ge", 0.257, 0.9845, 0.0049], ["Si", 0.9509, 0.7761, 0.9936], ["Ge", 0.2712, 0.5046, 0.0053], ["Si", 0.5472, 0.1943, 0.9973], ["Ge", 0.7578, 0.9932, 0.0115], ["Si", 0.4692, 0.7809, 0.9966], ["Ge", 0.7544, 0.479, 0.0129], ["O", 0.3659, 0.879, 0.9837], ["O", 0.6305, 0.4572, 0.7525], ["Si", 0.9098, 0.8968, 0.569], ["Si", 0.1548, 0.7346, 0.8556], ["O", 0.8926, 0.4393, 0.8195], ["Ta", 0.7791, 0.1484, 0.7574], ["Ta", 0.6662, 0.7741, 0.7198], ["O", 0.0608, 0.2237, 0.6011], ["O", 0.1843, 0.6878, 0.9009], ["O", 0.3707, 0.1382, 0.7467], ["Ta", 0.356, 0.9136, 0.5835], ["Ta", 0.6101, 0.5602, 0.7992], ["O", 0.5023, 0.2396, 0.6864], ["Si", 0.838, 0.91, 0.4781], ["O", 0.5727, 0.1102, 0.6217], ["O", 0.1018, 0.5778, 0.6745], ["Si", 0.8445, 0.8882, 0.764], ["O", 0.0451, 0.8446, 0.5758], ["O", 0.8643, 0.3868, 0.9872], ["O", 0.034, 0.0734, 0.6524], ["O", 0.738, 0.6115, 0.7093], ["O", 0.4626, 0.4971, 0.4576], ["O", 0.0164, 0.694, 0.8456], ["O", 0.4821, 0.0758, 0.8472], ["O", 0.8813, 0.2771, 0.763], ["O", 0.6362, 0.6281, 0.428], ["Ta", 0.0598, 0.3283, 0.8983], ["O", 0.5035, 0.2648, 0.4681], ["O", 0.1097, 0.2301, 0.7615], ["O", 0.8891, 0.3052, 0.8879], ["Ta", 0.5361, 0.4326, 0.9436], ["Ta", 0.4921, 0.2145, 0.5801], ["O", 0.3842, 0.4554, 0.9704], ["O", 0.3266, 0.2153, 0.6045], ["O", 0.6106, 0.1793, 0.5378], ["O", 0.8945, 0.018, 0.749], ["O", 0.4188, 0.8349, 0.8851], ["Si", 0.1805, 0.112, 0.921], ["Ta", 0.0176, 0.3797, 0.7867], ["O", 0.4903, 0.5469, 0.902], ["O", 0.741, 0.2256, 0.4555], ["O", 0.5108, 0.6697, 0.8349], ["O", 0.7965, 0.7884, 0.454], ["O", 0.553, 0.7024, 0.7597], ["O", 0.2499, 0.682, 0.8224], ["O", 0.6488, 0.0927, 0.9854], ["Ta", 0.9668, 0.0057, 0.8482], ["O", 0.2526, 0.2029, 0.6834], ["O", 0.0708, 0.007, 0.8002], ["O", 0.2656, 0.2782, 0.4575], ["O", 0.6885, 0.7639, 0.8836], ["O", 0.2201, 0.6997, 0.4543], ["Ta", 0.3784, 0.3736, 0.487], ["O", 0.9734, 0.5044, 0.7435], ["O", 0.6182, 0.1707, 0.7825], ["O", 0.6577, 0.6615, 0.6257], ["O", 0.9512, 0.9706, 0.4538], ["Si", 0.6519, 0.4871, 0.7049], ["Ta", 0.6588, 0.2298, 0.653], ["O", 0.1682, 0.0532, 0.9651], ["O", 0.9089, 0.0378, 0.5824], ["O", 0.513, 0.2609, 0.9553], ["O", 0.8798, 0.8632, 0.8103], ["O", 0.043, 0.5405, 0.4556], ["O", 0.8557, 0.768, 0.7364], ["O", 0.6957, 0.9078, 0.7568], ["Ta", 0.6176, 0.1404, 0.4829], ["O", 0.2489, 0.495, 0.4967], ["O", 0.4169, 0.3311, 0.5402], ["O", 0.7286, 0.003, 0.4845], ["O", 0.6445, 0.4297, 0.8326], ["O", 0.0721, 0.7522, 0.7282], ["Ta", 0.9648, 0.6339, 0.7067], ["Ta", 0.846, 0.7331, 0.8556], ["O", 0.7322, 0.8412, 0.6709], ["O", 0.7151, 0.3836, 0.6792], ["O", 0.2494, 0.9913, 0.6189], ["Ta", 0.4558, 0.1637, 0.8], ["O", 0.067, 0.4896, 0.9175], ["O", 0.5274, 0.7394, 0.9533], ["O", 0.5821, 0.3307, 0.6101], ["O", 0.179, 0.8819, 0.8552], ["O", 0.6444, 0.5235, 0.9742], ["O", 0.2618, 0.8143, 0.5496], ["Si", 0.1357, 0.7401, 0.5603], ["O", 0.8211, 0.1992, 0.6315], ["O", 0.6679, 0.3823, 0.9081], ["O", 0.2137, 0.7847, 0.6658], ["O", 0.0818, 0.3268, 0.8412], ["O", 0.4147, 0.5337, 0.7843], ["O", 0.364, 0.871, 0.4272], ["O", 0.1843, 0.4505, 0.7832], ["Ta", 0.4952, 0.6674, 0.6475], ["O", 0.5138, 0.7796, 0.6882], ["O", 0.1221, 0.1169, 0.4275], ["Si", 0.3754, 0.2411, 0.7085], ["O", 0.1937, 0.9589, 0.7243], ["O", 0.3883, 0.3168, 0.8077], ["Si", 0.9469, 0.1344, 0.6176], ["O", 0.8137, 0.8188, 0.5952], ["Si", 0.7766, 0.7476, 0.6354], ["O", 0.0622, 0.0956, 0.889], ["O", 0.2991, 0.0478, 0.9017], ["Ta", 0.3853, 0.719, 0.7884], ["O", 0.5294, 0.5331, 0.6827], ["Si", 0.1976, 0.815, 0.7134], ["Ta", 0.1909, 0.1505, 0.6324], ["O", 0.8995, 0.8808, 0.8823], ["Ta", 0.1796, 0.0803, 0.7661], ["O", 0.8524, 0.1038, 0.8287], ["Si", 0.3252, 0.419, 0.7764], ["O", 0.992, 0.7089, 0.9511], ["O", 0.0132, 0.2463, 0.9514], ["O", 0.1525, 0.6524, 0.599], ["O", 0.8552, 0.8848, 0.9829], ["O", 0.095, 0.6649, 0.5212], ["Ta", 0.7852, 0.4255, 0.8691], ["O", 0.8353, 0.5799, 0.8861], ["O", 0.3045, 0.7481, 0.7391], ["O", 0.3354, 0.5959, 0.6425], ["O", 0.4286, 0.0385, 0.5577], ["O", 0.2851, 0.0852, 0.8125], ["O", 0.1865, 0.6097, 0.9758], ["O", 0.8929, 0.676, 0.6547], ["Si", 0.1541, 0.5969, 0.482], ["Ta", 0.3443, 0.9611, 0.8563], ["O", 0.211, 0.2558, 0.9142], ["O", 0.3479, 0.3686, 0.7311], ["O", 0.3993, 0.8793, 0.8042], ["Ta", 0.5328, 0.7123, 0.8959], ["O", 0.8801, 0.3887, 0.4268], ["O", 0.8827, 0.8719, 0.5224], ["O", 0.4556, 0.8022, 0.6091], ["O", 0.5098, 0.0285, 0.4569], ["Si", 0.1981, 0.6482, 0.6453], ["O", 0.7498, 0.6556, 0.8111], ["O", 0.7237, 0.1534, 0.706], ["Si", 0.1058, 0.6229, 0.9363]]}, "definitions": "The barrier for holes is the channel's valence edge less the insulator's, and that for electrons is the insulator's conduction edge less the channel's. By our own rule, the glass's valence edge passes over one filled level for every 20 anions, which in oxides usually puts it 0.2 to 0.7 eV under the highest, and with nitrogen can put it further. Its conduction edge passes over up to as many empty levels that are spread over fewer than ten atoms.", "run_times": ["r²SCAN and HSE06 on the channel's crystal in our DFT code (8 atoms): 120 s on 16 vCPUs (Intel Xeon).", "melt, quench and vibrations of the glass with PET-MAD, 6 runs (99 atoms): 1,942 to 2,043 s each on 4 vCPUs (AMD EPYC).", "r²SCAN relaxation of the glass in our DFT code, 6 runs (99 atoms): 217 to 488 s each on 16 vCPUs (AMD EPYC, Intel Xeon).", "levels of the glass in our DFT code, once with HSE06 and twice with dielectric-dependent PBE0, 6 runs (99 atoms): 219 to 528 s each on 16 vCPUs (AMD EPYC, Intel Xeon).", "melt and quench of the insulator on the channel with PET-MAD, 10 runs (226 atoms): 514 to 2,486 s each on 16 vCPUs (AMD EPYC, Intel Xeon).", "r²SCAN relaxation of the stack in our DFT code, 10 runs (226 atoms): 170 to 491 s each on 16 vCPUs (AMD EPYC, Intel Xeon)."]}